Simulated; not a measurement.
{"fragment": "cyclo[C(CH3)(SiCl)CHCHCHCH]", "formula": "SiC6H7Cl", "face": "HfSi(210)", "about": "Part of a network of reactions for the thermal atomic layer deposition of HfSi on itself. The slab was cut from the crystal at rev-vdW-DF2's lattice (a = 6.878, b = 3.778, c = 5.234 Å), and is 6.0 Å thick, with its lowest 42% of atoms held and Si outermost. In rev-vdW-DF2 it had the lowest surface energy of 39 endings of 9 low-index faces that aren't polar, each in its smallest cell, at chemical potentials midway between those of the film's equilibria with its two neighbouring solids. In rev-vdW-DF2's tests of this slab with Cl, CO and an adatom, a finer k-mesh than the energies' moved an energy of adsorption by up to 0.004 eV (0.2%), a wider cell (where the site was the same) by 0.009 eV (0.5%), and more held layers by 0.07 eV (4.1%), where the percentages are of those energies' mean size.", "method": "Plane-wave PAW DFT. rev-vdW-DF2 made the structures and vibrations, from starts that learned potentials proposed, and r²SCAN+rVV10, optB88-vdW and RPBE are single points on those structures. optB88-vdW is close kin to rev-vdW-DF2, so their agreement shows little, and RPBE has no dispersion, so it binds large fragments too weakly. A star marks what is adsorbed. Each fragment is alone in its cell on a clean face, where a film that grows is crowded and rough. Energies are electronic, with no zero-point energy unless they say so. The slab is Hf24Si24, with its lowest 20 atoms held, in a cell of 1.07 nm² by 25 Å, with a dipole correction. Its k-mesh is 2×2 shifted for structures and 3×3 for energies, which are extrapolated from a Gaussian smearing of 0.2 eV. Each energy had a search for lower electronic states. rev-vdW-DF2's also tested for a magnet, and the other methods have spin only where it found one. Free molecules and solids were relaxed in rev-vdW-DF2 too, in cells and meshes of their own, and each method has one cutoff for them and the slab. Atoms count as bonded within 1.22 times the sum of their covalent radii plus 0.1 Å, and hollows of different stacking aren't told apart. Wavenumbers are with the slab held still, so by the reduced mass the stretch of a bond to one of its atoms is too low, by up to about half where that atom is much the lighter.", "search": "The learned potential PET-MAD relaxed 112 starts, which were made by docking it at random sites. It then tried 96 changes to the lowest. Another learned potential relaxed 144 more starts. DFT relaxed 5 of the proposed structures.", "known_errors": ["Against 9 binding energies of H, O and small molecules on Ru, Rh and Ir, derived from measurements, the mean absolute error was 0.33 eV (29% of the mean size) in rev-vdW-DF2, 0.49 (43%) in r²SCAN+rVV10, 0.33 (29%) in optB88-vdW and 0.29 (25%) in RPBE. In rev-vdW-DF2, all of them were too strong. RPBE's error is mostly that of NH₃ and two alkanes, which it binds too weakly or not at all. In rev-vdW-DF2, 7 differences between them of over 0.2 eV (0.61 on average) were 25% off, and 100% had the right sign. So rev-vdW-DF2 missed our pass mark (0.2 eV and 25%, with differences under 50% off and 85% right in sign). Trends between faces are barely tested. No measured case had a halogen, a precursor or a large ligand, or was on Mo or a compound.", "A random 75 early fragments were searched again, about three times as hard and from another seed. In rev-vdW-DF2 that found a state over 0.1 eV lower (3% of a mean formation energy) in 6 of them, by at most 0.8 eV. The larger ones among them had had about 50 to 65 starts on PET-MAD, where later ones have 112."], "first_starts_that_became_something_else_on_PET-MAD": {"[CH3][C]12[CH][CH][CH][CH]1[Si]2[Cl]*": 26, "cyclo[C(CH3)(Si)CHCHCHCH]* + Cl*": 14, "cyclo[C(CH3)CH(SiCl)CHCHCH]*": 6, "[CH3][C]12[CH]3[CH][CH][CH]1[Si]32* + Cl*": 2, "others": 8}, "formation_energy_eV": {"reaction": "6 CH4(g) + SiH4(g) + HCl(g) → cyclo[C(CH3)(SiCl)CHCHCHCH]* + 11 H2(g)", "rev-vdW-DF2": 3.87, "r²SCAN+rVV10": 4.71, "optB88-vdW": 3.82, "RPBE": 6.22, "range": "2.40 eV, 52% of their mean size (0.89 eV without RPBE)", "signs": "agree"}, "in_rev-vdW-DF2": {"bonded": "Si to 2 Hf and 1 Si; Cl to 1 Hf; C to 1 Hf (×2)", "bonds_to_the_slab_Å": {"Si6–Si(s)": [2.34], "Si6–Hf(s)": [2.59, 3.17], "Cl7–Hf(s)": [2.58], "C8–Hf(s)": [2.77], "C10–Hf(s)": [2.81]}, "own_bonds_Å": {"C1–C5": 1.53, "C5–Si6": 1.98, "Si6–Cl7": 2.42, "C5–C8": 1.5, "C8–C10": 1.39, "C10–C12": 1.45, "C5–C14": 1.48, "C12–C14": 1.37}, "bader_charge_e": -0.66, "bader_charges_e": {"C1": 0.04, "C5": -0.51, "Si6": 0.69, "Cl7": -0.69, "C8": -0.19, "C10": -0.13, "C12": -0.04, "C14": -0.04}, "work_function_eV": {"clean": 4.4, "with_it": 4.09}, "d_band_centre_of_the_bonded_atoms_when_clean_eV": 1.4, "largest_move_of_a_slab_atom_Å": 0.22, "wavenumbers_cm-1": "49 65 70 87 129 136 143 176 203 221 249 268 287 323 425 559 567 699 726 761 799 839 852 902 944 1006 1031 1040 1064 1146 1184 1265 1349 1368 1408 1437 1445 1500 2932 2999 3015 3076 3092 3107 3126", "poses_and_their_eV_above_it_on_the_structures_mesh": [["Si to 2 Hf and 1 Si; Cl to 1 Hf; C to 1 Hf (×2)", 0.0], ["Si to 2 Hf and 1 Si; Cl to 1 Hf; C to 1 Hf", 0.19], ["Si to 3 Hf and 1 Si; Cl to 1 Hf; C to 1 Hf", 0.27]], "structure_Å": "C1 0.00 0.00 4.19; H2 -0.70 0.12 5.03; H3 0.03 -1.06 3.91; H4 1.00 0.29 4.53; C5 -0.45 0.87 3.00; Si6 0.74 0.48 1.47; Cl7 2.74 1.56 2.28; C8 -1.79 0.55 2.43; H9 -2.18 -0.47 2.36; C10 -2.53 1.72 2.33; H11 -3.59 1.78 2.07; C12 -1.72 2.82 2.80; H13 -2.02 3.87 2.79; C14 -0.51 2.33 3.22; H15 0.33 2.92 3.60; Hf(s) 0.83 -0.64 -0.86; Hf(s) 2.95 1.94 -0.26; Si(s) 0.13 2.05 -0.15; Hf(s) -2.20 0.79 -0.30"}, "doubts": ["Some of these results are doubtful; see the notes after them."], "notes_on_the_results": {"doubts": ["In DFT 2 of its 5 starts didn't stay whole, and the lowest of those became cyclo[C(CH3)(Si)CHCHCHCH]* + Cl*, so this minimum may be a high and short-lived one, whose energy is no guide to how strongly the face binds it."]}, "run_times": ["a search for a fragment's poses with the learned potential PET-MAD (63 atoms): 442 s on 16 vCPUs (Intel Xeon).", "relaxations with a learned potential, and not DFT (63 atoms): 19 s on one shared H100.", "rev-vdW-DF2 relaxation of a slab, 6 runs (48 to 63 atoms): 69 to 296 s each on 16 vCPUs (AMD EPYC, Intel Xeon).", "rev-vdW-DF2 single point on a slab, with a search for lower electronic states, 3 runs (48 to 63 atoms): 46 to 280 s each on 16 vCPUs (AMD EPYC).", "r²SCAN+rVV10 single point on a slab, with a search for lower electronic states, 2 runs (48 to 63 atoms): 94 to 156 s each on 16 vCPUs (AMD EPYC).", "optB88-vdW single point on a slab, with a search for lower electronic states, 2 runs (48 to 63 atoms): 55 to 115 s each on 16 vCPUs (Intel Xeon).", "RPBE single point on a slab, with a search for lower electronic states, 2 runs (48 to 63 atoms): 33 to 41 s each on 16 vCPUs (AMD EPYC).", "rev-vdW-DF2 force constants of an adsorbate by finite differences in the DFT code, 3 runs (63 atoms): 454 to 1,216 s each on 16 vCPUs (AMD EPYC, Intel Xeon)."]}